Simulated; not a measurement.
{"formula": "Ca4ZrTa3N8", "space_group": "R-3m", "property": "electric field gradients and quadrupole couplings", "method": {"name": "r²SCAN", "program": "dft", "known_error": "In our tests on 74 crystals, 83 quadrupole couplings of various elements lay typically 10% from the measured ones, and within 25% four times in five, though small ones can be far off."}, "notes": ["The gradients are for atoms at rest. Vzz is the tensor's principal value of largest size. A coupling is the size of eQVzz/h, for the isotope's tabulated quadrupole moment Q (Stone, IAEA, INDC(NDS)-0833, 2021). A site's number counts its element's sites in the structure's order.", "Spin–orbit coupling is left out, which can move the gradients at and beside Ta. In our tests it moved some heavy elements' by next to nothing, and Bi's in Bi₂Se₃ by over half."], "caution": "Some of these results are doubtful; see the notes after them.", "structure": {"cell": {"a": 6.397, "c": 16.653}, "sites": [["Ca", "3a", 0, 0, 0], ["Ca", "9e", 0.5, 0, 0], ["Zr", "3b", 0, 0, 0.5], ["Ta", "9d", 0.5, 0, 0.5], ["N", "6c", 0, 0, 0.2374], ["N", "18h", 0.1621, 0.8379, 0.0958]], "relaxed_in": "r²SCAN", "starting_structure": "a calculated one from the Alexandria database"}, "values": {"sites": {"Ca1": {"Vzz_1e21_V_per_m2": -3.01, "asymmetry": 0.0, "isotope": "43Ca", "quadrupole_coupling_size_MHz": 2.97, "highest_NQR_line_MHz": 0.636}, "Ca2": {"Vzz_1e21_V_per_m2": -2.56, "asymmetry": 0.04, "isotope": "43Ca", "quadrupole_coupling_size_MHz": 2.53, "highest_NQR_line_MHz": 0.542}, "Zr": {"Vzz_1e21_V_per_m2": 1.79, "asymmetry": 0.0, "isotope": "91Zr", "quadrupole_coupling_size_MHz": 7.61, "highest_NQR_line_MHz": 2.28}, "Ta": {"Vzz_1e21_V_per_m2": 5.24, "asymmetry": 0.22, "isotope": "181Ta", "quadrupole_coupling_size_MHz": 401, "highest_NQR_line_MHz": 85.6}, "N1": {"Vzz_1e21_V_per_m2": -0.62, "asymmetry": 0.0, "Vzz_axis": "along c", "isotope": "14N", "quadrupole_coupling_size_MHz": 0.304, "highest_NQR_line_MHz": 0.228}, "N2": {"Vzz_1e21_V_per_m2": -0.68, "asymmetry": 0.84, "Vzz_axis": "towards a neighbouring Ca", "isotope": "14N", "quadrupole_coupling_size_MHz": 0.334, "highest_NQR_line_MHz": 0.32}}}, "ground_state": {"method": "r²SCAN", "program": "dft", "energy_above_hull_meV_per_atom": 13, "magnetic_order": "none"}, "notes_on_the_results": {"notes": ["By Löwdin's projections, N1's p orbital along the axis of Vzz holds 1.44 electrons, and the two across it 1.42 each on average; N2's p orbital along the axis of Vzz holds 1.43 electrons, and the two across it 1.42 each on average. These counts move charge from anions to cations, so they compare only between sites with like neighbours, and to about 0.03 electron. In our tests an imbalance of under 0.2 electron followed the gradient poorly.", "At Ca1, Ca2, Zr and Ta, a coarser mesh of k-points may change the gradient by up to a quarter, or by 0.04 × 10²¹ V/m² where it is small.", "Where the asymmetry is near 1, Vzz's sign and axis say little."]}, "run_times": {"this_property": ["r²SCAN single point with electric field gradients (16 atoms, 1,024 k-points): 11 s on 16 vCPUs (AMD EPYC).", "r²SCAN single point with electric field gradients (16 atoms, 448 k-points): 21 s on 4 vCPUs (AMD EPYC).", "r²SCAN single point (16 atoms, 11×11×11 k-mesh): 20 s on 16 vCPUs (AMD EPYC).", "Together these used 9.7 vCPU-minutes."]}}